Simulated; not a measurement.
{"series": "a molecule that passivates one dangling bond and frees an H atom (at H162, a dangling bond on Si, backed by two C and one N) in a stack of nitrided SiO₂ on 4H-SiC(11-20), by the molecule", "what_changes": "the molecule", "about": "These values are gathered from the members' own records, and the series may have further members that aren't given here. A pair of members is compared in the methods that have both. The methods disagree on it if two put it in opposite orders, each by more than any stated margin, and it's otherwise too close to tell if one is within that margin. Signs are counted likewise. A percentage is null where the mean size is within the margin. Agreement between methods doesn't show that they're right.", "quantities": [{"quantity": "the barrier from the start, in eV", "methods_and_checks": ["Plane-wave PAW DFT, with waves that fade out about a cutoff of 510 eV and end at 561, the one k-point (¼, ¼, ¼) and 0.01 eV of Gaussian smearing. A learned potential proposed each route, and r²SCAN and HSE06 each relaxed its ends and its elastic band, unless a member's note says otherwise. The other hybrids are single points on HSE06's path, and the other functionals on r²SCAN's. Each member has its own lowest route, so the partner atoms can differ, as well as what the series changes. A route has a start and an end. Each is this route's own local minimum, with the reactants or the products side by side, and their lowest form can lie well under it. A site alone was relaxed once from the clean stack's structure, with no search for lower forms. Against 10 measured activation energies of H₂'s reaction with dangling bonds and of the H's loss, with zero-point terms, HSE06 was 0.35 eV off on average (16% of their size). That missed our marks, but beat predicting no change between like cases. The others' mean misses were: HISS 0.36 eV (17%), r²SCAN 0.39 eV (18%). At the Si and Ge of a channel, its barriers counted from H₂ in the gas were on average 0.33 eV too low (21%), and its energies to free an H atom 0.48 eV too high (18%). Some of the measured barriers count from H₂ dissolved in the oxide, which could move that first error by 0.1 eV (6%) either way. Those are all in Si, SiGe, SiC or SiO₂, and no other material's, passivant's or step's energy was checked."], "members": [{"member": "HCl", "note": "In HSE06 and r²SCAN the start lies under 0.03 eV below the top, and so is hardly a minimum. In r²SCAN another route's start, with the reactants placed otherwise, lies 0.22 eV under this one's, so the barrier from there is that much higher. In r²SCAN another route's end, with the products placed otherwise, lies 0.75 eV under this one's, so the barrier from there is that much higher.", "HSE06": 0.01, "HISS": 0.01, "LC-ωPBE": 0.0, "r²SCAN": 0.0, "r²SCAN+rVV10": 0.0, "RPBE": 0.01}, {"member": "HF", "note": "In r²SCAN another route's end, with the products placed otherwise, lies 0.21 eV under this one's, so the barrier from there is that much higher.", "HSE06": 0.84, "HISS": 0.93, "LC-ωPBE": 0.8, "r²SCAN": 0.73, "r²SCAN+rVV10": 0.73, "RPBE": 0.67}, {"member": "H₂", "note": "In r²SCAN the program warned that the band's barrier is doubtful. In r²SCAN no point of the path is higher than its end, which stands for the top.", "HSE06": 0.57, "HISS": 0.55, "LC-ωPBE": 0.53, "r²SCAN": 0.55, "r²SCAN+rVV10": 0.54, "RPBE": 0.67}, {"member": "H₂O", "note": "In HSE06 and r²SCAN the step between the relaxed ends differs from its name, as Si157–O252 is bonded at both ends. In r²SCAN another route's start, with the reactants placed otherwise, lies 0.05 eV under this one's, so the barrier from there is that much higher.", "HSE06": 0.88, "HISS": 0.95, "LC-ωPBE": 1.04, "r²SCAN": 0.73, "r²SCAN+rVV10": 0.71, "RPBE": 0.81}, {"member": "NH₃", "note": "In HSE06 and r²SCAN the step between the relaxed ends differs from its name, as Si157–N252 is bonded at both ends.", "HSE06": 1.37, "HISS": 1.4, "LC-ωPBE": 1.37, "r²SCAN": 1.24, "r²SCAN+rVV10": 1.21, "RPBE": 1.34}], "agreement": {"margin": 0.05, "all methods": {"on_each_member's_sign": {"agree": 4, "disagree": 0, "too_close_to_tell": 1}, "on_each_pair's_order": {"agree": 8, "disagree": 0, "too_close_to_tell": 2}}, "HISS against HSE06": {"on_each_member's_sign": {"agree": 4, "disagree": 0, "too_close_to_tell": 1}, "on_each_pair's_order": {"agree": 9, "disagree": 0, "too_close_to_tell": 1}, "mean_difference": 0.034, "mean_absolute_difference_as_percent_of_the_mean_size": 5.7, "mean_absolute_difference_in_changes_between_members_as_percent_of_their_mean_size": 9.6}, "LC-ωPBE against HSE06": {"on_each_member's_sign": {"agree": 4, "disagree": 0, "too_close_to_tell": 1}, "on_each_pair's_order": {"agree": 9, "disagree": 0, "too_close_to_tell": 1}, "mean_difference": 0.014, "mean_absolute_difference_as_percent_of_the_mean_size": 6.8, "mean_absolute_difference_in_changes_between_members_as_percent_of_their_mean_size": 14.5}, "r²SCAN against HSE06": {"on_each_member's_sign": {"agree": 4, "disagree": 0, "too_close_to_tell": 1}, "on_each_pair's_order": {"agree": 9, "disagree": 0, "too_close_to_tell": 1}, "mean_difference": -0.084, "mean_absolute_difference_as_percent_of_the_mean_size": 11.4, "mean_absolute_difference_in_changes_between_members_as_percent_of_their_mean_size": 12.9}, "r²SCAN+rVV10 against HSE06": {"on_each_member's_sign": {"agree": 4, "disagree": 0, "too_close_to_tell": 1}, "on_each_pair's_order": {"agree": 9, "disagree": 0, "too_close_to_tell": 1}, "mean_difference": -0.096, "mean_absolute_difference_as_percent_of_the_mean_size": 13.1, "mean_absolute_difference_in_changes_between_members_as_percent_of_their_mean_size": 14.9}, "RPBE against HSE06": {"on_each_member's_sign": {"agree": 4, "disagree": 0, "too_close_to_tell": 1}, "on_each_pair's_order": {"agree": 8, "disagree": 0, "too_close_to_tell": 2}, "mean_difference": -0.034, "mean_absolute_difference_as_percent_of_the_mean_size": 10.1, "mean_absolute_difference_in_changes_between_members_as_percent_of_their_mean_size": 20.1}}}, {"quantity": "the reverse barrier, in eV", "methods_and_checks": ["Plane-wave PAW DFT, with waves that fade out about a cutoff of 510 eV and end at 561, the one k-point (¼, ¼, ¼) and 0.01 eV of Gaussian smearing. A learned potential proposed each route, and r²SCAN and HSE06 each relaxed its ends and its elastic band, unless a member's note says otherwise. The other hybrids are single points on HSE06's path, and the other functionals on r²SCAN's. Each member has its own lowest route, so the partner atoms can differ, as well as what the series changes. A route has a start and an end. Each is this route's own local minimum, with the reactants or the products side by side, and their lowest form can lie well under it. A site alone was relaxed once from the clean stack's structure, with no search for lower forms. Against 10 measured activation energies of H₂'s reaction with dangling bonds and of the H's loss, with zero-point terms, HSE06 was 0.35 eV off on average (16% of their size). That missed our marks, but beat predicting no change between like cases. The others' mean misses were: HISS 0.36 eV (17%), r²SCAN 0.39 eV (18%). At the Si and Ge of a channel, its barriers counted from H₂ in the gas were on average 0.33 eV too low (21%), and its energies to free an H atom 0.48 eV too high (18%). Some of the measured barriers count from H₂ dissolved in the oxide, which could move that first error by 0.1 eV (6%) either way. Those are all in Si, SiGe, SiC or SiO₂, and no other material's, passivant's or step's energy was checked."], "members": [{"member": "HCl", "note": "In HSE06 and r²SCAN the start lies under 0.03 eV below the top, and so is hardly a minimum. In r²SCAN another route's start, with the reactants placed otherwise, lies 0.22 eV under this one's, so the barrier from there is that much higher. In r²SCAN another route's end, with the products placed otherwise, lies 0.75 eV under this one's, so the barrier from there is that much higher.", "HSE06": 0.43, "HISS": 0.4, "LC-ωPBE": 0.42, "r²SCAN": 0.44, "r²SCAN+rVV10": 0.45, "RPBE": 0.44}, {"member": "HF", "note": "In r²SCAN another route's end, with the products placed otherwise, lies 0.21 eV under this one's, so the barrier from there is that much higher.", "HSE06": 1.14, "HISS": 1.26, "LC-ωPBE": 1.17, "r²SCAN": 1.12, "r²SCAN+rVV10": 1.12, "RPBE": 0.92}, {"member": "H₂", "note": "In r²SCAN the program warned that the band's barrier is doubtful. In r²SCAN no point of the path is higher than its end, which stands for the top.", "HSE06": 0.03, "HISS": 0.07, "LC-ωPBE": 0.09, "r²SCAN": 0.0, "r²SCAN+rVV10": 0.0, "RPBE": 0.0}, {"member": "H₂O", "note": "In HSE06 and r²SCAN the step between the relaxed ends differs from its name, as Si157–O252 is bonded at both ends. In r²SCAN another route's start, with the reactants placed otherwise, lies 0.05 eV under this one's, so the barrier from there is that much higher.", "HSE06": 0.9, "HISS": 1.16, "LC-ωPBE": 1.32, "r²SCAN": 0.88, "r²SCAN+rVV10": 0.87, "RPBE": 0.61}, {"member": "NH₃", "note": "In HSE06 and r²SCAN the step between the relaxed ends differs from its name, as Si157–N252 is bonded at both ends.", "HSE06": 0.25, "HISS": 0.47, "LC-ωPBE": 0.54, "r²SCAN": 0.24, "r²SCAN+rVV10": 0.24, "RPBE": 0.01}], "agreement": {"margin": 0.05, "all methods": {"on_each_member's_sign": {"agree": 3, "disagree": 0, "too_close_to_tell": 2}, "on_each_pair's_order": {"agree": 7, "disagree": 2, "too_close_to_tell": 1}}, "HISS against HSE06": {"on_each_member's_sign": {"agree": 4, "disagree": 0, "too_close_to_tell": 1}, "on_each_pair's_order": {"agree": 9, "disagree": 1}, "mean_difference": 0.122, "mean_absolute_difference_as_percent_of_the_mean_size": 24.4, "mean_absolute_difference_in_changes_between_members_as_percent_of_their_mean_size": 26.5}, "LC-ωPBE against HSE06": {"on_each_member's_sign": {"agree": 4, "disagree": 0, "too_close_to_tell": 1}, "on_each_pair's_order": {"agree": 8, "disagree": 2}, "mean_difference": 0.158, "mean_absolute_difference_as_percent_of_the_mean_size": 29.5, "mean_absolute_difference_in_changes_between_members_as_percent_of_their_mean_size": 39.0}, "r²SCAN against HSE06": {"on_each_member's_sign": {"agree": 4, "disagree": 0, "too_close_to_tell": 1}, "on_each_pair's_order": {"agree": 10, "disagree": 0}, "mean_difference": -0.014, "mean_absolute_difference_as_percent_of_the_mean_size": 3.3, "mean_absolute_difference_in_changes_between_members_as_percent_of_their_mean_size": 3.1}, "r²SCAN+rVV10 against HSE06": {"on_each_member's_sign": {"agree": 4, "disagree": 0, "too_close_to_tell": 1}, "on_each_pair's_order": {"agree": 10, "disagree": 0}, "mean_difference": -0.014, "mean_absolute_difference_as_percent_of_the_mean_size": 4.0, "mean_absolute_difference_in_changes_between_members_as_percent_of_their_mean_size": 4.2}, "RPBE against HSE06": {"on_each_member's_sign": {"agree": 3, "disagree": 0, "too_close_to_tell": 2}, "on_each_pair's_order": {"agree": 9, "disagree": 0, "too_close_to_tell": 1}, "mean_difference": -0.154, "mean_absolute_difference_as_percent_of_the_mean_size": 28.7, "mean_absolute_difference_in_changes_between_members_as_percent_of_their_mean_size": 28.2}}}, {"quantity": "the reaction energy, in eV", "methods_and_checks": ["Plane-wave PAW DFT, with waves that fade out about a cutoff of 510 eV and end at 561, the one k-point (¼, ¼, ¼) and 0.01 eV of Gaussian smearing. A learned potential proposed each route, and r²SCAN and HSE06 each relaxed its ends and its elastic band, unless a member's note says otherwise. The other hybrids are single points on HSE06's path, and the other functionals on r²SCAN's. Each member has its own lowest route, so the partner atoms can differ, as well as what the series changes. A route has a start and an end. Each is this route's own local minimum, with the reactants or the products side by side, and their lowest form can lie well under it. A site alone was relaxed once from the clean stack's structure, with no search for lower forms. Against 10 measured activation energies of H₂'s reaction with dangling bonds and of the H's loss, with zero-point terms, HSE06 was 0.35 eV off on average (16% of their size). That missed our marks, but beat predicting no change between like cases. The others' mean misses were: HISS 0.36 eV (17%), r²SCAN 0.39 eV (18%). At the Si and Ge of a channel, its barriers counted from H₂ in the gas were on average 0.33 eV too low (21%), and its energies to free an H atom 0.48 eV too high (18%). Some of the measured barriers count from H₂ dissolved in the oxide, which could move that first error by 0.1 eV (6%) either way. Those are all in Si, SiGe, SiC or SiO₂, and no other material's, passivant's or step's energy was checked."], "members": [{"member": "HCl", "note": "In HSE06 and r²SCAN the start lies under 0.03 eV below the top, and so is hardly a minimum. In r²SCAN another route's start, with the reactants placed otherwise, lies 0.22 eV under this one's, so the barrier from there is that much higher. In r²SCAN another route's end, with the products placed otherwise, lies 0.75 eV under this one's, so the barrier from there is that much higher.", "HSE06": -0.42, "HISS": -0.39, "LC-ωPBE": -0.42, "r²SCAN": -0.44, "r²SCAN+rVV10": -0.44, "RPBE": -0.43}, {"member": "HF", "note": "In r²SCAN another route's end, with the products placed otherwise, lies 0.21 eV under this one's, so the barrier from there is that much higher.", "HSE06": -0.3, "HISS": -0.34, "LC-ωPBE": -0.37, "r²SCAN": -0.39, "r²SCAN+rVV10": -0.39, "RPBE": -0.25}, {"member": "H₂", "note": "In r²SCAN the program warned that the band's barrier is doubtful. In r²SCAN no point of the path is higher than its end, which stands for the top.", "HSE06": 0.54, "HISS": 0.48, "LC-ωPBE": 0.44, "r²SCAN": 0.55, "r²SCAN+rVV10": 0.54, "RPBE": 0.67}, {"member": "H₂O", "note": "In HSE06 and r²SCAN the step between the relaxed ends differs from its name, as Si157–O252 is bonded at both ends. In r²SCAN another route's start, with the reactants placed otherwise, lies 0.05 eV under this one's, so the barrier from there is that much higher.", "HSE06": -0.02, "HISS": -0.21, "LC-ωPBE": -0.28, "r²SCAN": -0.15, "r²SCAN+rVV10": -0.16, "RPBE": 0.2}, {"member": "NH₃", "note": "In HSE06 and r²SCAN the step between the relaxed ends differs from its name, as Si157–N252 is bonded at both ends.", "HSE06": 1.12, "HISS": 0.93, "LC-ωPBE": 0.84, "r²SCAN": 0.99, "r²SCAN+rVV10": 0.98, "RPBE": 1.33}], "agreement": {"margin": 0.05, "all methods": {"on_each_member's_sign": {"agree": 4, "disagree": 1}, "on_each_pair's_order": {"agree": 9, "disagree": 0, "too_close_to_tell": 1}}, "HISS against HSE06": {"on_each_member's_sign": {"agree": 4, "disagree": 0, "too_close_to_tell": 1}, "on_each_pair's_order": {"agree": 9, "disagree": 0, "too_close_to_tell": 1}, "mean_difference": -0.09, "mean_absolute_difference_as_percent_of_the_mean_size": 21.3, "mean_absolute_difference_in_changes_between_members_as_percent_of_their_mean_size": 15.1}, "LC-ωPBE against HSE06": {"on_each_member's_sign": {"agree": 4, "disagree": 0, "too_close_to_tell": 1}, "on_each_pair's_order": {"agree": 9, "disagree": 0, "too_close_to_tell": 1}, "mean_difference": -0.142, "mean_absolute_difference_as_percent_of_the_mean_size": 29.6, "mean_absolute_difference_in_changes_between_members_as_percent_of_their_mean_size": 19.1}, "r²SCAN against HSE06": {"on_each_member's_sign": {"agree": 4, "disagree": 0, "too_close_to_tell": 1}, "on_each_pair's_order": {"agree": 9, "disagree": 0, "too_close_to_tell": 1}, "mean_difference": -0.072, "mean_absolute_difference_as_percent_of_the_mean_size": 15.8, "mean_absolute_difference_in_changes_between_members_as_percent_of_their_mean_size": 9.9}, "r²SCAN+rVV10 against HSE06": {"on_each_member's_sign": {"agree": 4, "disagree": 0, "too_close_to_tell": 1}, "on_each_pair's_order": {"agree": 9, "disagree": 0, "too_close_to_tell": 1}, "mean_difference": -0.078, "mean_absolute_difference_as_percent_of_the_mean_size": 16.3, "mean_absolute_difference_in_changes_between_members_as_percent_of_their_mean_size": 10.2}, "RPBE against HSE06": {"on_each_member's_sign": {"agree": 4, "disagree": 0, "too_close_to_tell": 1}, "on_each_pair's_order": {"agree": 10, "disagree": 0}, "mean_difference": 0.12, "mean_absolute_difference_as_percent_of_the_mean_size": 25.8, "mean_absolute_difference_in_changes_between_members_as_percent_of_their_mean_size": 15.8}}}, {"quantity": "the top's height over the separated reactants, with the site neutral, any molecule in the gas and any carrier at the band edge of 4H-SiC, in eV", "methods_and_checks": ["Plane-wave PAW DFT, with waves that fade out about a cutoff of 510 eV and end at 561, the one k-point (¼, ¼, ¼) and 0.01 eV of Gaussian smearing. A learned potential proposed each route, and r²SCAN and HSE06 each relaxed its ends and its elastic band, unless a member's note says otherwise. The other hybrids are single points on HSE06's path, and the other functionals on r²SCAN's. Each member has its own lowest route, so the partner atoms can differ, as well as what the series changes. A route has a start and an end. Each is this route's own local minimum, with the reactants or the products side by side, and their lowest form can lie well under it. A site alone was relaxed once from the clean stack's structure, with no search for lower forms. Against 10 measured activation energies of H₂'s reaction with dangling bonds and of the H's loss, with zero-point terms, HSE06 was 0.35 eV off on average (16% of their size). That missed our marks, but beat predicting no change between like cases. The others' mean misses were: HISS 0.36 eV (17%), r²SCAN 0.39 eV (18%). At the Si and Ge of a channel, its barriers counted from H₂ in the gas were on average 0.33 eV too low (21%), and its energies to free an H atom 0.48 eV too high (18%). Some of the measured barriers count from H₂ dissolved in the oxide, which could move that first error by 0.1 eV (6%) either way. Those are all in Si, SiGe, SiC or SiO₂, and no other material's, passivant's or step's energy was checked."], "members": [{"member": "HCl", "note": "In HSE06 and r²SCAN the start lies under 0.03 eV below the top, and so is hardly a minimum. In r²SCAN another route's start, with the reactants placed otherwise, lies 0.22 eV under this one's, so the barrier from there is that much higher. In r²SCAN another route's end, with the products placed otherwise, lies 0.75 eV under this one's, so the barrier from there is that much higher.", "HSE06": 1.03, "HISS": 0.93, "LC-ωPBE": 0.99, "r²SCAN": 0.78, "r²SCAN+rVV10": 0.46, "RPBE": 1.72}, {"member": "HF", "note": "In r²SCAN another route's end, with the products placed otherwise, lies 0.21 eV under this one's, so the barrier from there is that much higher.", "HSE06": 0.95, "HISS": 1.0, "LC-ωPBE": 0.92, "r²SCAN": 0.66, "r²SCAN+rVV10": 0.5, "RPBE": 1.13}, {"member": "H₂", "note": "In r²SCAN the program warned that the band's barrier is doubtful. In r²SCAN no point of the path is higher than its end, which stands for the top.", "HSE06": 0.79, "HISS": 0.73, "LC-ωPBE": 0.77, "r²SCAN": 0.7, "r²SCAN+rVV10": 0.59, "RPBE": 1.15}, {"member": "H₂O", "note": "In HSE06 and r²SCAN the step between the relaxed ends differs from its name, as Si157–O252 is bonded at both ends. In r²SCAN another route's start, with the reactants placed otherwise, lies 0.05 eV under this one's, so the barrier from there is that much higher.", "HSE06": 0.93, "HISS": 1.03, "LC-ωPBE": 1.21, "r²SCAN": 0.6, "r²SCAN+rVV10": 0.36, "RPBE": 1.24}, {"member": "NH₃", "note": "In HSE06 and r²SCAN the step between the relaxed ends differs from its name, as Si157–N252 is bonded at both ends.", "HSE06": 0.93, "HISS": 0.97, "LC-ωPBE": 1.04, "r²SCAN": 0.61, "r²SCAN+rVV10": 0.31, "RPBE": 1.4}], "agreement": {"margin": 0.05, "all methods": {"on_each_member's_sign": {"agree": 5, "disagree": 0}, "on_each_pair's_order": {"agree": 0, "disagree": 9, "too_close_to_tell": 1}}, "HISS against HSE06": {"on_each_member's_sign": {"agree": 5, "disagree": 0}, "on_each_pair's_order": {"agree": 4, "disagree": 2, "too_close_to_tell": 4}, "mean_difference": 0.006, "mean_absolute_difference_as_percent_of_the_mean_size": 7.6, "mean_absolute_difference_in_changes_between_members_as_percent_of_their_mean_size": 102.0}, "LC-ωPBE against HSE06": {"on_each_member's_sign": {"agree": 5, "disagree": 0}, "on_each_pair's_order": {"agree": 5, "disagree": 1, "too_close_to_tell": 4}, "mean_difference": 0.06, "mean_absolute_difference_as_percent_of_the_mean_size": 10.4, "mean_absolute_difference_in_changes_between_members_as_percent_of_their_mean_size": 156.0}, "r²SCAN against HSE06": {"on_each_member's_sign": {"agree": 5, "disagree": 0}, "on_each_pair's_order": {"agree": 4, "disagree": 2, "too_close_to_tell": 4}, "mean_difference": -0.256, "mean_absolute_difference_as_percent_of_the_mean_size": 27.6, "mean_absolute_difference_in_changes_between_members_as_percent_of_their_mean_size": 110.0}, "r²SCAN+rVV10 against HSE06": {"on_each_member's_sign": {"agree": 5, "disagree": 0}, "on_each_pair's_order": {"agree": 2, "disagree": 4, "too_close_to_tell": 4}, "mean_difference": -0.482, "mean_absolute_difference_as_percent_of_the_mean_size": 52.1, "mean_absolute_difference_in_changes_between_members_as_percent_of_their_mean_size": 192.0}, "RPBE against HSE06": {"on_each_member's_sign": {"agree": 5, "disagree": 0}, "on_each_pair's_order": {"agree": 6, "disagree": 0, "too_close_to_tell": 4}, "mean_difference": 0.402, "mean_absolute_difference_as_percent_of_the_mean_size": 43.4, "mean_absolute_difference_in_changes_between_members_as_percent_of_their_mean_size": 236.0}}}, {"quantity": "the reaction energy between the separated reactants and products, in eV", "methods_and_checks": ["Plane-wave PAW DFT, with waves that fade out about a cutoff of 510 eV and end at 561, the one k-point (¼, ¼, ¼) and 0.01 eV of Gaussian smearing. A learned potential proposed each route, and r²SCAN and HSE06 each relaxed its ends and its elastic band, unless a member's note says otherwise. The other hybrids are single points on HSE06's path, and the other functionals on r²SCAN's. Each member has its own lowest route, so the partner atoms can differ, as well as what the series changes. A route has a start and an end. Each is this route's own local minimum, with the reactants or the products side by side, and their lowest form can lie well under it. A site alone was relaxed once from the clean stack's structure, with no search for lower forms. Against 10 measured activation energies of H₂'s reaction with dangling bonds and of the H's loss, with zero-point terms, HSE06 was 0.35 eV off on average (16% of their size). That missed our marks, but beat predicting no change between like cases. The others' mean misses were: HISS 0.36 eV (17%), r²SCAN 0.39 eV (18%). At the Si and Ge of a channel, its barriers counted from H₂ in the gas were on average 0.33 eV too low (21%), and its energies to free an H atom 0.48 eV too high (18%). Some of the measured barriers count from H₂ dissolved in the oxide, which could move that first error by 0.1 eV (6%) either way. Those are all in Si, SiGe, SiC or SiO₂, and no other material's, passivant's or step's energy was checked."], "members": [{"member": "HF", "note": "In r²SCAN another route's end, with the products placed otherwise, lies 0.21 eV under this one's, so the barrier from there is that much higher.", "HSE06": -0.63, "HISS": -0.77, "LC-ωPBE": -0.77, "r²SCAN": -0.74, "r²SCAN+rVV10": -0.83, "RPBE": -0.32}, {"member": "H₂", "note": "In r²SCAN the program warned that the band's barrier is doubtful. In r²SCAN no point of the path is higher than its end, which stands for the top.", "HSE06": 0.59, "HISS": 0.51, "LC-ωPBE": 0.5, "r²SCAN": 0.7, "r²SCAN+rVV10": 0.67, "RPBE": 0.81}], "agreement": {"margin": 0.05, "all methods": {"on_each_member's_sign": {"agree": 2, "disagree": 0}, "on_each_pair's_order": {"agree": 1, "disagree": 0}}, "HISS against HSE06": {"on_each_member's_sign": {"agree": 2, "disagree": 0}, "on_each_pair's_order": {"agree": 1, "disagree": 0}, "mean_difference": -0.11, "mean_absolute_difference_as_percent_of_the_mean_size": 18.0, "mean_absolute_difference_in_changes_between_members_as_percent_of_their_mean_size": 4.9}, "LC-ωPBE against HSE06": {"on_each_member's_sign": {"agree": 2, "disagree": 0}, "on_each_pair's_order": {"agree": 1, "disagree": 0}, "mean_difference": -0.115, "mean_absolute_difference_as_percent_of_the_mean_size": 18.9, "mean_absolute_difference_in_changes_between_members_as_percent_of_their_mean_size": 4.1}, "r²SCAN against HSE06": {"on_each_member's_sign": {"agree": 2, "disagree": 0}, "on_each_pair's_order": {"agree": 1, "disagree": 0}, "mean_difference": 0.0, "mean_absolute_difference_as_percent_of_the_mean_size": 18.0, "mean_absolute_difference_in_changes_between_members_as_percent_of_their_mean_size": 18.0}, "r²SCAN+rVV10 against HSE06": {"on_each_member's_sign": {"agree": 2, "disagree": 0}, "on_each_pair's_order": {"agree": 1, "disagree": 0}, "mean_difference": -0.06, "mean_absolute_difference_as_percent_of_the_mean_size": 23.0, "mean_absolute_difference_in_changes_between_members_as_percent_of_their_mean_size": 23.0}, "RPBE against HSE06": {"on_each_member's_sign": {"agree": 2, "disagree": 0}, "on_each_pair's_order": {"agree": 1, "disagree": 0}, "mean_difference": 0.265, "mean_absolute_difference_as_percent_of_the_mean_size": 43.4, "mean_absolute_difference_in_changes_between_members_as_percent_of_their_mean_size": 7.4}}}]}